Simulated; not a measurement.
{"formula": "SrMg3SiN4", "space_group": "I4_1/a", "property": "relaxed structure and ground state", "method": {"name": "r²SCAN", "program": "VASP 6.6.1", "in_general": "The crystal is relaxed with density functional theory in VASP, a plane-wave PAW code, using r²SCAN, a meta-GGA functional, with spin. DFT starts from a learned potential's guess (PET-MAD or PET-OMat) where that lies near the starting structure, and from the starting structure too where the guess goes far. A few collinear magnetic orders are tried wherever a moment survives, and the relaxation keeps the starting symmetry unless such an order lowers it. All this is at 0 K, for perfectly ordered crystals, without zero-point energy, spin–orbit coupling, a Hubbard U or long-range dispersion forces. VASP gives the energies, forces and stresses, and our own optimiser moves the atoms and the cell, with the stress corrected for the finite cutoff."}, "structure": {"origin_choice": 2, "cell": {"a": 11.51, "c": 13.532}, "sites": [["Sr", "16f", 0.2393, 0.0111, 0.3245], ["Mg", "16f", 0.0034, 0.3901, 0.8203], ["Mg", "16f", 0.0213, 0.4104, 0.5604], ["Mg", "16f", 0.0264, 0.4046, 0.0622], ["Si", "16f", 0.0357, 0.4269, 0.3064], ["N", "16f", 0.0438, 0.0959, 0.4172], ["N", "16f", 0.0532, 0.0768, 0.2], ["N", "16f", 0.0803, 0.0749, 0.6856], ["N", "16f", 0.0932, 0.0861, 0.9484]], "relaxed_in": "r²SCAN", "starting_structure": "a measured one from the Crystallography Open Database", "before_relaxation": {"space_group": "I4_1/a", "origin_choice": 2, "cell": {"a": 11.495, "c": 13.512}, "sites": [["Sr", "16f", 0.2409, 0.0068, 0.3196], ["Mg", "16f", 0.0063, 0.3931, 0.8193], ["Mg", "16f", 0.0213, 0.4104, 0.5607], ["Mg", "16f", 0.0249, 0.4056, 0.0623], ["Si", "16f", 0.0331, 0.4247, 0.3075], ["N", "16f", 0.0473, 0.0947, 0.4196], ["N", "16f", 0.0554, 0.0783, 0.1985], ["N", "16f", 0.0786, 0.0765, 0.6862], ["N", "16f", 0.0904, 0.0852, 0.9469]]}}, "values": {"volume_Å3_per_atom": 12.45, "density_g_per_cm3": 3.63, "formation_energy_eV_per_atom": -1.19, "cohesive_energy_eV_per_atom": 4.6, "band_gap_eV": 3.18, "least_direct_gap_eV": 3.52, "magnetic_order": "none"}, "measured": ["Measured at an unlisted temperature: a = 11.495 Å and c = 13.512 Å (Schmiechen et al., Chemistry of Materials, 2014; COD 4001936). The relaxed volume is 0.4% larger. In the measured cell, the relaxed fractional coordinates put every atom within 0.09 Å of its measured place."], "notes_on_the_results": {"notes": ["Relaxed SrMg₃SiN₄: space group I4_1/a, 72 atoms in the primitive cell, 12.45 Å³ per atom, 3.63 g/cm³", "Neighbours: Sr has 8 N (7 at 2.64 to 2.97 and 1 at 3.43 Å), 7 Mg at 3.17 to 3.38 Å, 3 Si (1 at 3.20, 1 at 3.22 and 1 at 3.25 Å) and 2 Sr at 3.39 Å [3 more N at 3.71 to 3.81 Å]. Mg1 has 5 N (4 at 2.07 to 2.24 and 1 at 2.79 Å) and 1 Si at 2.75 Å. Mg2 has 4 N at 2.00 to 2.17 Å [MgN₄, with angles of 83 to 124°]. Mg3 has 4 N at 2.06 to 2.23 Å [MgN₄, with angles of 96 to 121°]. Si has 4 N (1 at 1.76, 1 at 1.77 and 2 at 1.78 Å) [SiN₄ tetrahedron, angles 104 to 116°]. N1 has 1 Si at 1.78 Å, 4 Mg (3 at 2.07 to 2.17 and 1 at 2.79 Å) and 2 Sr at 2.75 and 3.43 Å. N2, N3 and N4 have 1 Si at 1.76 to 1.78 Å, 3 Mg at 2.00 to 2.24 Å and 2 Sr at 2.64 to 2.97 Å. The shortest Mg–Mg distance is 2.68 Å and Mg–Si 2.68 Å.", "Formation energy: −1.190 eV per atom, from fcc Sr (space group Fm-3m, ferromagnetic in r²SCAN, unlike the real metal; the moments lower it by about 8 meV per atom), hcp Mg (space group P6_3/mmc), Si (space group Fd-3m) and N₂ molecules.", "Magnetism: no moments survive from a start with parallel spins.", "Band gap (r²SCAN): 3.18 eV, indirect, from a point near k = (0, 0, 0.83) to Γ. The least direct gap is 3.52 eV, at Γ. Here k is in the reciprocal axes of the conventional cell."]}, "run_times": {"this_calculation": ["The learned potential PET-MAD, first guess at the structure, which DFT may not use (72 atoms): 14 s on 4 vCPUs (AMD EPYC).", "VASP, r²SCAN single point, 2 runs (72 atoms): 6.9 min (3×3×3 k-mesh) and 9.7 min (2×2×2 k-mesh, spin-polarised, light settings) on 16 vCPUs.", "The learned potential PET-OMat, finite-difference Hessian to precondition DFT's relaxation (72 atoms): 14 s on 4 vCPUs (Intel Xeon).", "VASP, r²SCAN relaxation (72 atoms, 2×2×2 k-mesh, 4 steps): 27 min on 16 vCPUs (Intel Xeon).", "VASP, r²SCAN single point with band energies (72 atoms, 16 k-points, bands at 36 k-points): 28 min on 16 vCPUs (Intel Xeon).", "Together these used 19 vCPU-hours."]}}